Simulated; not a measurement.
{"formula": "Cu2GeS3", "space_group": "Cc", "property": "point defect", "of": {"defect": "N on S's site", "site": ["S", "4a", 0.3796, 0.0824, 0.1328]}, "method": {"name": "HSE06 supercell at one k-point, with the atoms held where r²SCAN left them after a search in PBEsol, and corrected for its size", "program": "VASP 6.6.1, with our DFT code for the band gap and the permittivities, and pydefect 0.10.1 for the correction", "known_error": "Only two deep acceptors' levels were checked, which were 0.06 and 0.13 eV deeper than measured."}, "notes": ["Only the nearest neighbours are listed, so longer bonds may be left out.", "A shallow level's depth isn't the hybrid's own, since the model takes its mass and permittivity from the study in r²SCAN.", "The remaining notes are on the crystal's structure and ground state.", "r²SCAN puts Cu's and Ag's filled d levels too high, so such a compound's gap is typically 0.6 to 1.1 eV too narrow, and can close."], "caution": "Some of these results are doubtful; see the notes after them.", "structure": {"cell": {"a": 6.423, "b": 11.211, "c": 6.443, "beta": 109.05}, "sites": [["Cu", "4a", 0, 0.0848, 0], ["Cu", "4a", 0.0043, 0.2521, 0.4993], ["Ge", "4a", 0.02, 0.4126, 0.0186], ["S", "4a", 0.3796, 0.0824, 0.1328], ["S", "4a", 0.3807, 0.2471, 0.6259], ["S", "4a", 0.384, 0.4155, 0.1243]], "relaxed_in": "r²SCAN", "starting_structure": "a calculated one from the Materials Project"}, "values": {"host_band_gap_eV": 1.19, "stable_charges": [0, -1], "transition_levels": [{"charges": "0/-1", "above_valence_band_eV": 0.06, "below_conduction_band_eV": 1.14, "kind": "shallow acceptor"}]}, "ground_state": {"method": "r²SCAN", "program": "our DFT code", "energy_above_hull_meV_per_atom": 9, "magnetic_order": "none"}, "notes_on_the_results": {"notes": ["Charges from +1 to −1 were calculated, in a supercell of 48 atoms whose images lie 9.8 Å apart. There, at one mean-value k-point, away from Γ, VASP relaxed eight defect structures with PBEsol, and then, with r²SCAN, the best at each charge that the defect held. A relaxation stops, often at its first step in the second functional, once it is predicted to gain under 4 meV more in the first or 8 meV in the second, and that gain is counted. One that runs out of steps may have up to 50 meV left. The size correction (after Kumagai and Oba) uses a static permittivity of 10.9 to 13.5 by axis, from our DFT code's perturbation theory with r²SCAN. That functional gives this crystal a direct gap of only 0.43 eV, so the permittivity is a rough one, from a coarse k-mesh that avoids the points of high symmetry. Of three sites it is on the one that is lowest at a charge of −1, by 0.53 and 0.57 eV in PBEsol. Its other charges were started only there, and on another site its levels may differ.", "VASP then ran HSE06 on two of the defect's structures and on the perfect cell, with the atoms held. Those are the states that were stable in r²SCAN or might become so, and the hybrid hasn't tested any other charge. The valence-band top is the perfect cell's highest level, moved by r²SCAN's step from its k-point to the true top, and the gap of 1.2 eV is HSE06's by our DFT code.", "As the Fermi level rises through the gap, the defect's charge goes from 0 to −1. (0/−1) is shallow: no deeper state of its hole was found, and a hydrogen-like model with a calculated band mass of 0.59 free-electron masses binds it by roughly 0.055 eV. No positive state was found to be stable in the gap.", "Counting from the valence-band top, the study from r²SCAN's energies, in the same gap, has (0/−1) shallow, about 0.055 eV from the valence-band top by a hydrogen-like model.", "At a charge of −1, it has 2 Ge at 1.91 Å and 2 Cu at 2.04 Å, where S had 2 Cu at 2.30 Å and 2 Ge at 2.33 to 2.35 Å.", "In HSE06 some of the charge is in a band at a charge of 0, so that state is left out.", "These further numbers aren't settled. A state at a charge of 0 isn't counted, since some of the charge is in a band. If it is counted, then by HSE06's own states, at 0 and −1, (0/−1) lies 0.16 eV above the valence-band top. The energy of so spread a hole depends on the cell. At its one k-point, the perfect crystal's highest filled level lies 0.07 eV below the valence-band top, and the hole gains up to 0.15 eV by exchange with itself."]}, "run_times": {"this_property": ["Our DFT code, r²SCAN single point (12 atoms, 36 k-points): 11 s on 4 vCPUs (AMD EPYC).", "Our DFT code, HSE06 single point with band energies (12 atoms, 80 k-points, bands at 3 k-points): 2.4 min on 16 vCPUs (AMD EPYC).", "Our DFT code, r²SCAN single point with band energies (12 atoms, 100 k-points, bands at 4 k-points): 19 s on 4 vCPUs (AMD EPYC).", "Our DFT code, r²SCAN DFPT permittivity and Born charges with their ground state (12 atoms, 36 k-points): 2.9 min on 16 vCPUs (AMD EPYC).", "Our DFT code, r²SCAN DFPT Γ-point phonons with their ground state (12 atoms, 36 k-points): 16 min on 16 vCPUs (AMD EPYC).", "pydefect, finite-size charge corrections, 8 runs: 2 to 3 s each on 4 vCPUs (AMD EPYC), summing to 22 s.", "Its runs, timed or not, include those on the perfect crystal, and the semilocal search for the defect's structures."]}}